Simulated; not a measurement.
{"formula": "La3Ir2Zn9", "space_group": "Immm", "property": "optical response and colour of a metal", "method": {"name": "r²SCAN", "program": "dft", "known_error": "In our tests on 21 metals, its reflectance near 633 nm missed the measured one by 4 percentage points in the median, but by 19 to 28 in copper, TiN and AuAl₂, and in an earlier test by 38 in VN."}, "notes": ["The spectrum is that of independent particles, without local fields or spin–orbit coupling. The free electrons' damping isn't calculated, but taken as 0.1 eV. The transitions between bands are smeared by 0.1 eV, and their lifetimes, which would smooth peaks and dips, are left out.", "A reflectance is a flat surface's at normal incidence, and the colour is that of its mirror reflection in daylight. They and ε are means over polarisations. The film is free-standing and has that mean ε, and the sunlight is AM1.5G. The sphere is far smaller than the wavelength, and a value for a range is a mean over photon energy.", "r²SCAN misplaces the f levels of La, so the transitions from or to them are unreliable.", "The lowest plasmon is taken as the first energy at which ε₁ rises through zero with an ε₂ under 2, or under 5 if that zero is sharp. The strongest peak of energy loss can lie far higher. Over 8 eV ε₁ often grazes zero, so the plasmon can be many eV wide, and another zero could have counted. Its energy hasn't been tested against measurement."], "values": {"unscreened_plasma_energy_of_free_electrons_eV": 3.04, "least_unscreened_plasma_energy_over_polarisations_eV": 2.61, "polarisation_of_plasmon_and_onset": "along a", "lowest_plasmon_eV": 13.18, "interband_onset_eV": null, "reflectance_percent": {"450 nm": 51, "550 nm": 55, "633 nm": 56, "650 nm": 58}, "permittivity_at_633_nm": {"ε1": -4.3, "ε2": 16}, "interband_ε2": {"0.5 eV": 90, "0.75 eV": 58, "1 eV": 44, "1.25 eV": 32, "1.5 eV": 24, "2 eV": 16, "3 eV": 12, "5 eV": 7.5}, "plasmonic_quality_−ε1/ε2_at_633_nm": 0.26, "colour_CIELAB": {"L*": 79, "a*": 0, "b*": 3, "C*": 3}, "sunlight_absorbed_by_an_opaque_piece_percent": 38, "daylight_through_a_10_nm_film_percent": 27, "width_of_hyperbolic_range_eV": 0.0, "absorption_of_a_small_sphere_in_water_um2_per_um3": {"400 to 700 nm": 18, "700 to 1350 nm": 4.9}, "mean_interband_ε2_from_800_to_2500_nm": 46}, "structure": {"cell": {"a": 4.338, "b": 9.2, "c": 13.214}, "sites": [["La", "2a", 0, 0, 0], ["La", "4i", 0, 0, 0.3131], ["Ir", "4h", 0, 0.219, 0.5], ["Zn", "2d", 0.5, 0, 0.5], ["Zn", "8l", 0, 0.2826, 0.1199], ["Zn", "8l", 0, 0.3531, 0.3285]], "relaxed_in": "r²SCAN", "starting_structure": "a calculated one from the Alexandria database"}, "ground_state": {"method": "r²SCAN", "program": "dft", "energy_above_hull_meV_per_atom": 61, "magnetic_order": "none"}, "notes_on_the_results": {"notes": ["The free electrons' plasma energy is 3.04 eV (3.6 along a, 2.6 along b and 2.9 along c). The plasmon is given for light polarised along a, where the crystal conducts best. That polarisation's ε₁ first rises through zero at 4.43 eV, but with an ε₂ of 6.4 that is too damped to count as a plasmon. The lowest zero that is sharp, or has little loss, is the plasmon at 13.18 eV.", "For light polarised along a, the ε₂ of the transitions between bands is already over 1 at 0.3 eV, the lowest energy that is looked at, so no onset is given. A clear window, in which it stays under 1 just above the plasmon, is looked for only where the plasmon lies under 5 eV.", "At 633 nm, depending on the polarisation, it reflects 63% along a, 54% along b and 53% along c, a contrast of 9 points by the unrounded values.", "The absorption of a small sphere of it in water has no strong, clear peak between 0.5 and 5 eV, but rises to 69 μm² per μm³ by 5 eV. The sphere's plasmon needs ε₁ near −3.5 and a small ε₂.", "From 4.44 eV to 4.90 eV, ε₁ is negative for one polarisation and positive for another, and that is the widest of several such stretches. But to count as hyperbolic it has to be larger in size than ε₂ in both, and no such range is 0.05 eV wide. Within that stretch it comes nearest at 4.76 eV, where ε is 1.6 + 7.6i along a, −3.2 + 7.9i along b and −1.9 + 7.3i along c."]}, "run_times": {"this_property": ["r²SCAN single point with independent-particle optics (14 atoms, 288 k-points, 144-point k-mesh for the optics, 213 bands, k·p interpolation between the k-points): 47 s on 16 vCPUs (AMD EPYC)."]}}